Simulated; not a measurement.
{"material": "amorphous Ge₀.₇Al₀.₃O₁.₈₅ on GaN", "family": "amorphous insulators on GaN and silicon carbide", "design": {"channel": "GaN", "host": "Ge", "guest": "Al", "share": 0.3, "nitrogen": 0}, "what": "one cell of amorphous Ge₀.₇Al₀.₃O₁.₈₅", "formula": "Al12Ge28O74", "method": "Quenched from the melt with the learned potential PET-MAD, which also gave the vibrations, and relaxed with its cell in r²SCAN (our DFT code). The gap with vibrations is from one snapshot, so its difference from the gap at rest is noisy. A gap is at Γ. It passes over one filled level for every 20 anions, and up to as many empty ones that are spread over fewer than ten atoms. The optical permittivity is from r²SCAN in VASP.", "check_against_measurements": {"summary": "Barriers for holes were compared with 18 photoemission values from three groups, mostly of simple oxides on GaN. A change of insulator within one group's values was 0.63 eV off, against 1.03 eV for predicting no change, but among the metal oxides alone it was hardly better than predicting no change. Barriers for electrons failed the same check (1.6 eV off, no better than no change), and oxynitrides, the interface's own dipole and the other properties are unchecked.", "properties": {"barrier for holes": {"bar": "missed, with an error in a change of 0.63 eV, where 0.5 was allowed and predicting no change gives 1.03", "least_change_taken_as_resolved": "0.65 eV"}}, "failed": {"barrier for electrons": "an error in a change of 1.63 eV, against a bar of 0.50 and 1.60 for predicting no change"}}, "known_limit": "Against 12 measured cases on GaN and SiC, ten of this method's conduction edges were within about 0.8 eV, as often high as low. MgO's was about 3 eV too low, and that of an oxide of Al and Ti 1.5 eV too high. So a change in the barrier for electrons between insulators was no better than predicting none.", "caveats": ["By our own rule, a cell is partly crystallised if its cations' strongest Bragg peak is over half a perfect crystal's. Glassy ones have 0.15 to 0.4 of it, and some lie between.", "The hybrid's gaps of these glasses can miss those of real films by about 2 eV either way. Silica's is 9.9 eV against a measured 8.9 (Afanas'ev and Stesmans, 2000), and MgO's barriers on GaN are 2.3 eV for holes and 0.1 for electrons, against a measured 1.2 and 2.8 (Supardan and colleagues, 2019)."], "quench_ps": 14.4, "partly_crystallised": false, "density_g_cm3": 3.132, "optical_permittivity_zz": 2.433, "gap_ev": {"r2scan": 3.63, "hse06": 4.817, "dielectric_dependent_pbe0": 7.27, "dielectric_dependent_pbe0_with_vibrations": 6.848}, "cations": {"Al": {"anions_around": 4.167, "median_bond_angstrom": 1.767}, "Ge": {"anions_around": 4.071, "median_bond_angstrom": 1.743}}, "largest_force_left_ev_angstrom": 0.028, "structure_from_learned_potential": {"lattice_angstrom": [[12.379, 0.0, 0.0], [0.0, 12.379, 0.0], [0.0, 0.0, 12.379]], "sites_fractional": [["O", 0.0758, 0.2992, 0.1484], ["O", 0.488, 0.4327, 0.4663], ["O", 0.0495, 0.1269, 0.5718], ["Ge", 0.2602, 0.3957, 0.6043], ["O", 0.8319, 0.0731, 0.0142], ["Ge", 0.8705, 0.2472, 0.76], ["Ge", 0.9396, 0.0651, 0.9242], ["O", 0.6048, 0.85, 0.4128], ["Ge", 0.5474, 0.1292, 0.9028], ["O", 0.5473, 0.2322, 0.2431], ["O", 0.1046, 0.5652, 0.4382], ["O", 0.1252, 0.3467, 0.5641], ["O", 0.1033, 0.8757, 0.1385], ["O", 0.2846, 0.967, 0.5076], ["O", 0.3466, 0.6188, 0.3596], ["Ge", 0.9341, 0.6148, 0.7578], ["Al", 0.596, 0.2468, 0.1137], ["Ge", 0.4871, 0.4444, 0.6051], ["O", 0.0003, 0.5168, 0.2228], ["Ge", 0.2304, 0.8661, 0.4288], ["O", 0.5771, 0.6234, 0.3929], ["Al", 0.0054, 0.2597, 0.2631], ["Al", 0.2361, 0.6158, 0.4583], ["Ge", 0.7139, 0.6559, 0.8885], ["O", 0.2941, 0.8392, 0.3044], ["O", 0.4752, 0.3306, 0.0639], ["O", 0.2245, 0.7482, 0.5022], ["O", 0.4494, 0.5741, 0.648], ["Ge", 0.0481, 0.87, 0.2664], ["O", 0.0518, 0.7277, 0.2824], ["O", 0.153, 0.8122, 0.9235], ["O", 0.1015, 0.6301, 0.0655], ["Al", 0.3235, 0.1021, 0.0482], ["O", 0.3091, 0.6758, 0.139], ["O", 0.6007, 0.4221, 0.682], ["O", 0.3436, 0.3971, 0.8741], ["Ge", 0.2217, 0.4614, 0.8635], ["O", 0.7432, 0.0573, 0.2263], ["Al", 0.2402, 0.5848, 0.0666], ["O", 0.0976, 0.2215, 0.3611], ["O", 0.2705, 0.4455, 0.1099], ["Al", 0.5345, 0.664, 0.7039], ["O", 0.5918, 0.6401, 0.8264], ["O", 0.2729, 0.2407, 0.0271], ["O", 0.7704, 0.5151, 0.2174], ["Ge", 0.8833, 0.4765, 0.2943], ["Ge", 0.861, 0.0434, 0.3043], ["Al", 0.9151, 0.0824, 0.5644], ["Al", 0.4057, 0.2896, 0.9368], ["O", 0.8891, 0.6947, 0.1256], ["O", 0.4911, 0.7607, 0.2322], ["O", 0.9768, 0.5504, 0.6272], ["Ge", 0.5681, 0.0757, 0.662], ["O", 0.1248, 0.3967, 0.9461], ["Ge", 0.7982, 0.1467, 0.1283], ["Ge", 0.0106, 0.6472, 0.1742], ["O", 0.9712, 0.7448, 0.5053], ["O", 0.6041, 0.1314, 0.0289], ["O", 0.1096, 0.9249, 0.3803], ["O", 0.6466, 0.9831, 0.5899], ["O", 0.8103, 0.5776, 0.8112], ["O", 0.6092, 0.2053, 0.6477], ["O", 0.8451, 0.1637, 0.6525], ["O", 0.5795, 0.0381, 0.8027], ["Ge", 0.1252, 0.2092, 0.4948], ["Al", 0.4738, 0.5318, 0.37], ["O", 0.9247, 0.1471, 0.2143], ["O", 0.3828, 0.3485, 0.6483], ["O", 0.7536, 0.7767, 0.5667], ["O", 0.7364, 0.2704, 0.1192], ["O", 0.4691, 0.4884, 0.2343], ["Ge", 0.885, 0.8187, 0.5875], ["O", 0.5339, 0.2684, 0.8564], ["Al", 0.0464, 0.4229, 0.6642], ["O", 0.06, 0.0307, 0.9845], ["Ge", 0.4233, 0.1761, 0.2735], ["O", 0.9569, 0.1843, 0.8557], ["O", 0.7453, 0.7949, 0.8736], ["Ge", 0.3546, 0.0882, 0.5125], ["O", 0.701, 0.6175, 0.0237], ["O", 0.4071, 0.1403, 0.9358], ["O", 0.918, 0.9476, 0.604], ["O", 0.9055, 0.3432, 0.3165], ["O", 0.9035, 0.9601, 0.8344], ["Ge", 0.3591, 0.7244, 0.2577], ["O", 0.0555, 0.5918, 0.8207], ["O", 0.4302, 0.0684, 0.6286], ["Ge", 0.1468, 0.9206, 0.0109], ["O", 0.18, 0.4444, 0.725], ["Ge", 0.9831, 0.6071, 0.4846], ["O", 0.7078, 0.7391, 0.2338], ["O", 0.7502, 0.289, 0.8162], ["O", 0.9531, 0.7345, 0.9276], ["O", 0.916, 0.9178, 0.2719], ["O", 0.2692, 0.9819, 0.0136], ["Ge", 0.8807, 0.8263, 0.8554], ["Ge", 0.7613, 0.64, 0.1501], ["Ge", 0.3977, 0.3878, 0.1753], ["Al", 0.091, 0.6864, 0.9264], ["O", 0.8651, 0.0865, 0.4327], ["Al", 0.629, 0.3021, 0.7474], ["O", 0.5429, 0.7834, 0.6369], ["O", 0.2641, 0.1991, 0.5246], ["O", 0.8738, 0.552, 0.4164], ["O", 0.3763, 0.0901, 0.1755], ["O", 0.2354, 0.5914, 0.922], ["O", 0.4322, 0.1135, 0.3988], ["Ge", 0.6308, 0.8489, 0.5517], ["Ge", 0.1745, 0.3347, 0.0633], ["O", 0.3368, 0.2942, 0.2611], ["O", 0.2848, 0.5064, 0.5291], ["Ge", 0.5981, 0.7408, 0.3225], ["O", 0.9481, 0.3609, 0.7303], ["O", 0.9154, 0.7577, 0.7216]]}, "structure_after_r2scan": {"lattice_angstrom": [[12.899, 0.499, -0.092], [0.499, 11.964, -0.059], [-0.092, -0.059, 12.188]], "sites_fractional": [["O", 0.0844, 0.2946, 0.1443], ["O", 0.4786, 0.4121, 0.4638], ["O", 0.0502, 0.1199, 0.5668], ["Ge", 0.2533, 0.3644, 0.6003], ["O", 0.8449, 0.1742, 0.9988], ["Ge", 0.8666, 0.2667, 0.7367], ["Ge", 0.917, 0.0792, 0.9151], ["O", 0.587, 0.8199, 0.4216], ["Ge", 0.554, 0.1224, 0.9063], ["O", 0.5317, 0.2011, 0.247], ["O", 0.118, 0.5781, 0.4482], ["O", 0.112, 0.3486, 0.5541], ["O", 0.1517, 0.9172, 0.1475], ["O", 0.2685, 0.9811, 0.5262], ["O", 0.3505, 0.614, 0.3721], ["Ge", 0.9288, 0.6221, 0.755], ["Al", 0.5842, 0.2385, 0.1254], ["Ge", 0.4526, 0.4424, 0.5996], ["O", 0.0167, 0.5214, 0.225], ["Ge", 0.2299, 0.8704, 0.4456], ["O", 0.5818, 0.59, 0.3794], ["Al", 0.023, 0.2611, 0.2639], ["Al", 0.2466, 0.6119, 0.4733], ["Ge", 0.7161, 0.6366, 0.8928], ["O", 0.3023, 0.8457, 0.3255], ["O", 0.4673, 0.3233, 0.0661], ["O", 0.2323, 0.7497, 0.5204], ["O", 0.4402, 0.5829, 0.6424], ["Ge", 0.0761, 0.885, 0.2565], ["O", 0.0715, 0.739, 0.2682], ["O", 0.1521, 0.8165, 0.9286], ["O", 0.0943, 0.6378, 0.0611], ["Al", 0.3228, 0.1, 0.0334], ["O", 0.2931, 0.6807, 0.1503], ["O", 0.5769, 0.4291, 0.6785], ["O", 0.3406, 0.3993, 0.8706], ["Ge", 0.2173, 0.4625, 0.8596], ["O", 0.7647, 0.0646, 0.204], ["Al", 0.2312, 0.5963, 0.0655], ["O", 0.1146, 0.1965, 0.3543], ["O", 0.2605, 0.4506, 0.1111], ["Al", 0.5661, 0.5902, 0.6986], ["O", 0.6027, 0.5995, 0.8359], ["O", 0.2803, 0.2468, 0.023], ["O", 0.7983, 0.5076, 0.2292], ["Ge", 0.912, 0.489, 0.3081], ["Ge", 0.8764, 0.0489, 0.2878], ["Al", 0.9167, 0.0962, 0.5566], ["Al", 0.4086, 0.2891, 0.9333], ["O", 0.8838, 0.7032, 0.1406], ["O", 0.4806, 0.7444, 0.2321], ["O", 0.976, 0.5583, 0.6242], ["Ge", 0.5674, 0.0588, 0.6662], ["O", 0.1253, 0.3999, 0.9408], ["Ge", 0.799, 0.1832, 0.1301], ["Ge", 0.0103, 0.6558, 0.1736], ["O", 0.9941, 0.7714, 0.5344], ["O", 0.6151, 0.128, 0.0308], ["O", 0.112, 0.9287, 0.3874], ["O", 0.6327, 0.9437, 0.6048], ["O", 0.8212, 0.5721, 0.8127], ["O", 0.6127, 0.1875, 0.6506], ["O", 0.8518, 0.2183, 0.6042], ["O", 0.5815, 0.0218, 0.8077], ["Ge", 0.1184, 0.2056, 0.4936], ["Al", 0.4731, 0.5158, 0.3677], ["O", 0.9208, 0.1751, 0.2192], ["O", 0.3795, 0.3343, 0.6547], ["O", 0.7822, 0.7939, 0.5226], ["O", 0.7055, 0.2914, 0.1448], ["O", 0.4561, 0.4787, 0.2303], ["Ge", 0.8851, 0.8429, 0.5944], ["O", 0.5359, 0.2651, 0.8543], ["Al", 0.0436, 0.4234, 0.6635], ["O", 0.0195, 0.0169, 0.9897], ["Ge", 0.4101, 0.1566, 0.2664], ["O", 0.9459, 0.1586, 0.8048], ["O", 0.7306, 0.7823, 0.893], ["Ge", 0.3512, 0.0872, 0.5218], ["O", 0.724, 0.5903, 0.0282], ["O", 0.4181, 0.1349, 0.9355], ["O", 0.8995, 0.9757, 0.6334], ["O", 0.95, 0.3561, 0.3473], ["O", 0.8332, 0.9763, 0.8722], ["Ge", 0.355, 0.7216, 0.2671], ["O", 0.0495, 0.606, 0.8165], ["O", 0.4329, 0.068, 0.6335], ["Ge", 0.14, 0.9383, 0.004], ["O", 0.1751, 0.4301, 0.7217], ["Ge", 0.0009, 0.6323, 0.4925], ["O", 0.6923, 0.7293, 0.2286], ["O", 0.7477, 0.3045, 0.7947], ["O", 0.9512, 0.7616, 0.9387], ["O", 0.9473, 0.9337, 0.2334], ["O", 0.2376, 0.0195, 0.971], ["Ge", 0.8507, 0.8332, 0.873], ["Ge", 0.7708, 0.6317, 0.1554], ["Ge", 0.383, 0.3828, 0.1729], ["Al", 0.0816, 0.7, 0.9236], ["O", 0.875, 0.0612, 0.4248], ["Al", 0.6228, 0.3004, 0.7417], ["O", 0.6251, 0.6975, 0.6333], ["O", 0.2553, 0.2091, 0.5406], ["O", 0.8979, 0.5919, 0.4125], ["O", 0.3682, 0.0699, 0.1643], ["O", 0.2252, 0.5963, 0.9189], ["O", 0.4091, 0.0999, 0.3975], ["Ge", 0.6476, 0.8075, 0.5506], ["Ge", 0.1753, 0.3381, 0.0612], ["O", 0.3283, 0.2863, 0.256], ["O", 0.2868, 0.4831, 0.534], ["Ge", 0.5897, 0.7172, 0.318], ["O", 0.951, 0.3742, 0.7396], ["O", 0.8861, 0.7703, 0.7299]]}, "run_times": ["r²SCAN and HSE06 on the channel's crystal in our DFT code (4 atoms): 11 s on 16 vCPUs (Intel Xeon).", "melt, quench and vibrations of the glass with PET-MAD, 6 runs (114 atoms): 1,152 to 2,386 s each on 4 vCPUs (AMD EPYC, Intel Xeon).", "r²SCAN relaxation of the glass in our DFT code, 6 runs (114 atoms): 178 to 1,010 s each on 16 vCPUs (Intel Xeon).", "levels of the glass in our DFT code, once with HSE06 and twice with dielectric-dependent PBE0, 6 runs (114 atoms): 486 to 1,150 s each on 16 vCPUs (AMD EPYC, Intel Xeon).", "melt and quench of the insulator on the channel with PET-MAD, 10 runs (291 atoms): 1,001 to 6,511 s each on 16 vCPUs (AMD EPYC, Intel Xeon).", "r²SCAN relaxation of the stack in our DFT code, 10 runs (381 atoms): 354 to 952 s each on 16 vCPUs (AMD EPYC, Intel Xeon)."]}